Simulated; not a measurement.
{"property": "binding energies and charge levels of a defect pair", "host": "crystalline InGaZnO₄, with Ga and Zn ordered in rows", "formula": "InGaZnO4", "space_group": "P2/m", "defect": "Ga on a site of Zn next to Si on a site of Ga", "symbol": "Ga_Zn–Si_Ga", "method": "The defects' values and the gaps are calculated by DFT, and not measured. The main ones are the hybrid HSE06's, with PBE0's and r²SCAN's beside them where those were obtained. The program is the DFT code, a plane-wave PAW code, at 420 eV, with one mean-value k-point in each supercell. In every functional the cell is held at r²SCAN's lattice, and the host's sites and the distances between them are r²SCAN's. At each charge r²SCAN relaxed many starts in the small cell (sites, bonds made or broken, spins and random moves), and the best of those in the main cell. HSE06 then relaxed the best few at the charges that might be stable, with further starts where a carrier might settle on one atom. PBE0, whose gap is wider, relaxed HSE06's lowest states again. Charged cells have Kumagai and Oba's correction (Phys. Rev. B 89, 195205), by our own code, with the static permittivity. Band edges are the perfect crystal's in the same functional, a hybrid's from a coarse mesh plus r²SCAN's change to a fine one, and they aren't shifted to the measured gap. As a check of the size, r²SCAN's lowest structures were relaxed again in the large cell. There is no spin–orbit coupling, dispersion term or vibrational energy. Each run's spin is collinear and fixed. Open shells with no net spin were tried only on dangling bonds in a covalent crystal, or where some moments had turned over by themselves. Holes on separate anions were mostly tried only with parallel spins, so their net spin is undecided.", "known_error": "Against 60 measured levels of pairs, most of them in Si and none a deep one in an oxide, this method's HSE06 missed by 0.09 eV on average and by at most 0.42, so close levels or spins may be in the wrong order, and 14 of the 60 came out metastable or at or beyond a band's edge. Against 18 measured binding energies HSE06 missed by 0.21 eV on average and by at most 0.74, nearly always binding too strongly. Other functionals' values weren't checked against measurements. Levels in wide-gap oxides and nitrides are probably less sure, since they move with the share of exact exchange. The large cell moved about 95% of r²SCAN's levels and bindings by 0.09 eV or less, though it tends to move a layered host's further. Searching 61 defects again, with three times the random moves, found a lower state in HSE06 for 5 of them, by 0.2 to 0.5 eV, and at 7 of 183 stable charges.", "definitions": "The two parts are nearest neighbours of their kinds of site, and an interstitial lies beside its partner or on an atom beside it. A binding energy is the separate parts' energy less the pair's, so it's positive where they attract. At a fixed charge the parts share it in the cheapest way that their counted states allow, which may leave a hole (h⁺) or an electron (e⁻) to the crystal. At a given Fermi level each has its own stable charge, and electrons come and go at that level. A neutral defect is the lowest of its neutral state and its charged ones with their carriers given to the crystal, at the band's edge or self-trapped. Each charge has the lowest sites, shape and spin that were found for it, so a level may join states on unlike sites. Levels are thermodynamic. Stable charges, structures and unlabelled values are HSE06's. A level at or just beyond an edge is of a localised state, and may lie inside the real gap, above all where HSE06's is too narrow. Another functional's values are for the same charges, from its own valence band, and may lie outside its own gap. They're left out where no such state was obtained in it, or its lowest isn't counted. A state isn't counted if a carrier has over 30% of its weight spread on the far half of the atoms, so shallow, hydrogen-like levels are missing, and such a donor or acceptor shows as charged across the gap. Nor is one in which the host breaks down at an extreme charge, by joining its anions with more holes than the parts bring or by further atoms leaving their sites, though most that have a milder charge's shape do count, as do most pairs with v_O at +2. Such states weren't searched in full. A state's energy is its cell's less the perfect cell's, with its electrons exchanged at the valence band's top and no reservoir for its atoms. Its nearest atoms are in Å from its middle. An atom's moment is the spin in its share of the cell, which can be a neighbour's dangling bond's. A small v is a vacancy.", "notes_with_values_in_HSE06_unless_they_name_another_method": [], "band_gap_eV": {"HSE06": 2.98, "PBE0": 3.68, "r2SCAN": 1.78}, "binding_energies": {"at_fixed_charge": [{"reaction": "Ga_Zn(+1) + Si_Ga(+1) → Ga_Zn–Si_Ga(+2)", "binding_eV": {"HSE06": -0.26, "PBE0": -0.27, "r2SCAN": -0.26, "r2SCAN_in_the_large_cell": -0.27}}], "by_fermi_level_in_HSE06": [{"fermi_level": "the valence band's top", "reaction": "Ga_Zn(+1) + Si_Ga(+1) → Ga_Zn–Si_Ga(+2)", "binding_eV": {"HSE06": -0.26}}, {"fermi_level": "mid-gap", "reaction": "Ga_Zn(+1) + Si_Ga(+1) → Ga_Zn–Si_Ga(+2)", "binding_eV": {"HSE06": -0.26}}, {"fermi_level": "the conduction band's bottom", "reaction": "Ga_Zn(+1) + Si_Ga(+1) → Ga_Zn–Si_Ga(+2)", "binding_eV": {"HSE06": -0.26}}], "between_neutral_defects_in_HSE06": {"binding_eV": {"HSE06": -0.26}, "with_their_carriers_in_the_crystal": ["Ga_Zn–Si_Ga(+2)", "Ga_Zn(+1)", "Si_Ga(+1)"]}}, "stable_charges_in_HSE06": [2], "charge_transition_levels": [], "parts_alone": {"Ga_Zn": {"stable_charges_in_HSE06": [1], "charge_transition_levels": []}, "Si_Ga": {"stable_charges_in_HSE06": [1], "charge_transition_levels": []}}, "states": [{"method": "HSE06", "charge": 2, "stable_for_fermi_levels_eV": [0.0, 2.98], "net_spin_μB": 0, "structure": "One Si lies 0.33 Å from a 5-fold site of Ga, with 4 O at 1.63 to 1.67 Å. One Ga lies on a 5-fold site of Zn, with 4 O at 1.83 to 1.88 Å. Those two atoms are 3.57 Å apart.", "energy_eV": {"HSE06": 2674.738}, "of_which_Kumagai_Oba_correction_eV": 0.517, "nearest_atoms": ["Si -0.83 0.45 -1.51", "Ga 0.83 -0.45 1.51", "O -2.18 -0.34 -1.07", "O -0.79 0.47 -3.17", "O -0.85 2.05 -1.07", "O 0.56 -0.38 -1.07", "O -0.78 0.39 1.23", "O 0.80 -2.23 1.00", "O 0.90 -0.46 3.37", "O 2.42 0.45 1.09"], "next_state_found": {"method": "HSE06", "higher_by_eV": {"HSE06": 0.27}, "net_spin_μB": 0, "structure": "One Si lies 0.31 Å from a 5-fold site of Ga, with 4 O at 1.63 to 1.70 Å. One Ga lies on a 5-fold site of Zn, with 5 O at 1.85 to 2.24 Å. Those two atoms are 3.27 Å apart."}}], "search": {"charges_tried": [0, 1, 2], "r2SCAN_relaxations_in_the_small_cell": 167, "r2SCAN_relaxations_in_the_main_cell": 4, "HSE06_relaxations": 2}, "host_crystal": {"lattice": "relaxed in r²SCAN", "primitive_cell_Å": ["6.6339 0.0247 0.0277", "-1.6478 2.8541 0.0000", "1.6985 0.9806 8.6079"], "atoms_Å": ["Ga 1.6543 2.8578 0.0470", "In 1.6927 2.8800 5.5759", "Ga 0.0327 1.9216 2.4968", "O 1.6350 2.8467 2.2002", "O 0.0520 1.9327 0.3436", "O 6.6606 1.9428 4.4664", "O 5.0066 0.9878 6.7130", "Zn 1.6929 0.9774 8.5639", "In 5.0097 2.8923 5.5897", "Zn 3.3403 1.9285 2.5878", "O 5.0529 2.9173 2.3209", "O 3.2680 1.8868 0.2505", "O 3.3670 1.9440 4.5695", "O 1.6662 0.9620 6.5822"], "static_permittivity_in_r2SCAN_xx_yy_zz": [9.2, 9.1, 17.2], "supercells": {"small": {"atoms": 84, "nearest_image_Å": 9.9}, "main": {"atoms": 168, "nearest_image_Å": 13.2, "matrix": [[-2, -3, 1], [0, 3, -1], [-1, -3, -1]], "k_point": [0.147, 0.187, -0.292]}, "large": {"atoms": 336, "nearest_image_Å": 17.3}}}, "run_times": ["search of many r²SCAN relaxations, four at a time, in the small cell, 7 runs (84 atoms): 394 to 1,475 s each on 16 vCPUs (AMD EPYC).", "r²SCAN relaxation, in the main cell, 5 runs: 81 to 150 s each on 8 vCPUs (AMD EPYC).", "HSE06 band edges, in the primitive cell (14 atoms): 20 s on 32 vCPUs (AMD EPYC).", "r²SCAN band edges, in the primitive cell, 2 runs (14 atoms): 8 to 75 s each on 32 vCPUs (AMD EPYC).", "HSE06 relaxation, in the main cell, 3 runs: 7 s each on one H100.", "r²SCAN relaxation, in the large cell: 64 s on 32 vCPUs (AMD EPYC).", "r²SCAN relaxation, in the large cell: 7 s on one H100.", "PBE0 relaxation, in the main cell, 2 runs: 6 to 7 s each on one H100.", "PBE0 band edges, in the primitive cell (14 atoms): 19 s on 32 vCPUs (AMD EPYC)."]}